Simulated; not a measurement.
{"material": "amorphous Zr₈₀La₂₀ oxide", "nominal_atomic_percent": {"La": 6.9, "O": 65.52, "Zr": 27.59}, "how_its_cells_were_made": "The learned potential PET-MAD-S 1.6 cooled 6 melts of about 100 atoms (starting temperature 3600 to 4400 K) at 80 to 97 K/ps, with its pressure corrected to DFT's, to 45% of their starting temperature, and then to 300 K in a few ps. VASP, in r²SCAN+rVV10 without spin, then relaxed each glass's atoms and volume at 0 K. Springs kept the hot anions from pairing. So fast a quench leaves more disorder than a real glass has, and the composition may really crystallise or unmix.", "cells": 6, "density": {"method": "The volume that VASP's r²SCAN+rVV10 gave after the learned potential's quench.", "known_error": "It was 4% from the measured density (root mean square) in 45 oxide glasses and dense films.", "g_per_cm3": 5.65}, "thermal_conductivity": {"method": "Calculated by the harmonic theory of Allen and Feldman, in r²SCAN+rVV10 without spin, by our plane-wave PAW DFT code. That relaxed each cell's atoms again at its volume, to 0.003 eV/Å, and found its force constants by perturbation theory, at 500 eV and Γ. They were interpolated to 4×4×4 wavevectors, with the long-ranged forces of the Born charges. A mode's diffusivity sums its couplings to the others by the heat flux, and we gave that sum's delta function a Gaussian's standard deviation of 1 to 1.1 meV, which is four spacings of the lower half of the modes. The modes have Bose–Einstein statistics, and the structure is frozen at every temperature. Anharmonicity, the long free paths of sound waves, any electrons' heat and a film's interfaces are left out.", "known_error": "It usually reads low, and it failed its check on films. For about 55 bulk oxide glasses at room temperature, it gave a median 0.8 of the measured value, and 0.65 to 1.1 for eight in ten. About a quarter of those were measured as diffusivities, which we multiplied by our own heat capacities. For 19 oxide and nitride films the median was 0.8 too, but that range was 0.5 to 1.6, and it predicted the changes between one laboratory's films no better than assuming none. In–Zn and In–Ga–Zn oxides read 0.45 to 0.75, and no oxide of Hf or Zr could be checked. Other temperatures are nearly unchecked, and the cold values can be much lower still, as Si₃N₄'s was at 100 K.", "numerical_tests": "In tests on three to fourteen oxide cells each, other k-points, a higher cutoff or HSE06 moved the value at 300 K by under 2%. Twice the atoms moved Al₂O₃'s by 2%, and SiO₂'s by −1 ± 8%. VASP's force constants, with our own sum, agreed within 3% in two cells.", "cautions": ["Some of these results are doubtful; see the notes after them."], "at_300_k_w_per_m_k": 0.932, "its_standard_error_over_the_cells": 0.02, "by_cell_at_300_k_w_per_m_k": {"1": 0.989, "2": 0.866, "3": 0.952, "4": 0.904, "5": 0.927, "6": 0.953}, "thermal_diffusivity_at_300_k_mm2_per_s": 0.385, "by_temperature_w_per_m_k": {"100 K": 0.464, "150 K": 0.65, "200 K": 0.781, "250 K": 0.87, "300 K": 0.932, "400 K": 1.01, "500 K": 1.05, "600 K": 1.07}, "notes_on_the_results": {"cautions": ["In cells 1 and 4, some interpolated modes away from Γ are imaginary, and are left out."]}}, "minimum_thermal_conductivity": {"method": "Cahill and Pohl's formula, for comparison, with the speeds of sound from Voigt's averages of VASP's r²SCAN+rVV10 elastic constants. For those a learned potential proposed how the ions follow a strain.", "known_error": "For about 75 oxides and nitrides, the value at 300 K was a median 1.0 times the measured one, and 0.7 to 1.6 for eight in ten. Such cells' Young's moduli average about a fifth under the measured ones, so the speeds are probably a tenth low.", "longitudinal_and_transverse_speeds_km_per_s": [5.45, 2.83], "at_300_k_w_per_m_k": 0.97, "at_high_temperature_w_per_m_k": 1.1}, "thermodynamics": {"method": "Our harmonic sums over the same r²SCAN+rVV10 modes of our DFT code, at constant volume.", "known_error": "They weren't checked against measurements. They leave out anharmonicity, expansion, the glass transition and the configurational entropy.", "heat_capacity_j_per_g_k": {"100 K": 0.175, "150 K": 0.269, "200 K": 0.34, "250 K": 0.391, "300 K": 0.428, "400 K": 0.473, "500 K": 0.498, "600 K": 0.513}, "vibrational_entropy_at_300_k_j_per_k_and_mole_of_atoms": 20.2, "zero_point_energy_mev_per_atom": 64.5}, "vibrations": {"method": "Our sums over the same harmonic r²SCAN+rVV10 modes and Allen–Feldman diffusivities of our DFT code, with the cells pooled. A participation ratio is 1 where all atoms share a mode's energy equally.", "known_error": "They weren't checked against measurements. In four cells of various glasses, VASP's wavenumbers agreed within about 5 cm⁻¹ (root mean square). So small a cell describes the lowest band poorly, and overstates a localised mode's participation ratio.", "columns": ["per cent of the modes", "their mean diffusivity in mm²/s", "per cent of the conductivity at 300 K", "their mean participation ratio at Γ", "per cent of the infrared intensity at Γ, by the Born charges of every cell"], "by_wavenumber_per_cm": {"0 to 50": [1.5, 1.061, 5.4, 0.18, 0.2], "50 to 100": [6.8, 0.567, 12.8, 0.22, 1.1], "100 to 150": [9.6, 0.475, 14.8, 0.3, 2.7], "150 to 200": [9.4, 0.433, 12.8, 0.39, 4.5], "200 to 250": [9.3, 0.379, 10.7, 0.42, 9.1], "250 to 300": [8.7, 0.342, 8.7, 0.44, 11.7], "300 to 350": [8.4, 0.323, 7.4, 0.44, 16.2], "350 to 400": [8.0, 0.327, 6.7, 0.4, 15.2], "400 to 450": [7.8, 0.321, 6.0, 0.38, 13.5], "450 to 500": [7.8, 0.294, 5.0, 0.36, 9.5], "500 to 550": [6.7, 0.279, 3.8, 0.32, 6.8], "550 to 600": [4.6, 0.277, 2.4, 0.3, 4.3], "600 to 650": [2.8, 0.217, 1.0, 0.27, 1.8], "650 to 700": [3.3, 0.255, 1.2, 0.26, 1.5], "700 to 750": [3.1, 0.229, 0.9, 0.21, 1.1], "750 to 800": [2.0, 0.118, 0.3, 0.11, 0.8], "800 to 850": [0.2, 0.047, 0.0, 0.03, 0.2]}}, "dielectric_response": {"method": "Perturbation theory in r²SCAN+rVV10 by our DFT code, on a shifted 2×2×2 mesh, with the ions' part from the harmonic modes at Γ. One soft mode can dominate that part in a cell, so these are medians over every cell.", "known_error": "These weren't themselves checked against measurements. In 356 oxide cells both constants were a median 2% above those of a method in VASP, whose static constant erred by about 25% against measured oxides. That one was 1.6 to 1.8 times too high for five of nine films with much La or Zr, and only 0.4 to 0.6 of the four highest measured constants, those of Nb₂O₅, SrTa₂O₆, LaLuO₃ and a bismuth borate.", "electronic_dielectric_constant": 4.61, "static_dielectric_constant": 25.2, "mean_born_charges_e": {"La": 4.32, "O": -2.6, "Zr": 5.1}}, "run_times": ["r²SCAN+rVV10 relaxation, perturbation theory with a field and Allen–Feldman sums in our DFT code, 6 runs (96 to 104 atoms): 552 to 665 s each on 16 vCPUs (AMD EPYC)."]}